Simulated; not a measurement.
{"formula": "Fe3Ni2", "space_group": "P4/mmm", "property": "plasma frequency and Fermi velocity", "method": {"name": "r²SCAN", "program": "The DFT code and BoltzTraP2 26.3.1", "known_error": "In our tests on 28 metals, its plasma frequencies missed the measured ones by 13% in the median and were mostly too high, most of all in the magnets Fe and FeSn, at 1.7 and 2.6 times the measured."}, "notes": ["BoltzTraP2 interpolated the bands from 208 irreducible k-points. The sums over the Fermi surface are at 300 K, without spin–orbit coupling. The plasma frequency is Drude's, unscreened. All electrons are taken to have one mean free path λ, which isn't calculated. Correlations that make electrons heavier are left out.", "These are the figures of the magnetic order that is given, and can change much with that order.", "The remaining notes are on the crystal's structure and ground state.", "r²SCAN puts the magnetic metals Cr, Fe and Co too low in energy beside many of their compounds, so one that has been made can seem unstable, most of all where that element is among its competing phases.", "r²SCAN can give a metal moments that are too large, or that the real one lacks, and can choose the wrong order."], "structure": {"cell": {"a": 2.504, "c": 18.058}, "sites": [["Fe", "1a", 0, 0, 0], ["Fe", "1d", 0.5, 0.5, 0.5], ["Fe", "2g", 0, 0, 0.1965], ["Fe", "2g", 0, 0, 0.3924], ["Ni", "2h", 0.5, 0.5, 0.0981], ["Ni", "2h", 0.5, 0.5, 0.2947]], "relaxed_in": "r²SCAN", "starting_structure": "a calculated one from the Materials Project"}, "values": {"plasma_frequency_eV": 6.8, "rms_fermi_velocity_1e5_m_per_s": 5.46, "resistivity_times_mean_free_path_1e-16_ohm_m2": 7.39, "lowest_plasma_frequency_eV": 6.48, "highest_plasma_frequency_eV": 6.95, "resistivity_times_mean_free_path_along_best_axis_1e-16_ohm_m2": 6.22, "resistivity_times_mean_free_path_along_worst_axis_1e-16_ohm_m2": 11.9, "spin_polarisation_of_current_percent": 56}, "ground_state": {"method": "r²SCAN", "program": "dft", "energy_above_hull_meV_per_atom": 18, "magnetic_order": "ferromagnetic"}, "notes_on_the_results": {"notes": ["The plasma frequency is 6.95 eV in the ab plane and 6.48 along c, with a root mean square of 6.80.", "The resistivity times λ is 6.22 × 10⁻¹⁶ Ω m² in the ab plane and 11.9 along c, with a harmonic mean of 7.39.", "The mean plasma frequency is 6.00 eV for the majority spin and 3.19 eV for the minority spin, which add in squares. In these sums the two spins have 0.14 and 0.54 states per eV and atom, with root-mean-square velocities of 10.7 and 2.87 × 10⁵ m/s. With one relaxation time, the current's spin polarisation is 56%, in favour of the majority spin."]}, "run_times": {"this_property": ["r²SCAN single point with band energies, 3 runs (10 atoms, 784 k-points, spin-polarised): from 14 s (bands at 84 k-points) to 30 s (bands at 208 k-points) on 16 vCPUs (AMD EPYC), summing to 70 s.", "BoltzTraP2, band interpolation and Boltzmann transport, 2 runs (10 atoms, 23 bands): 33 s (84 irreducible k-points) and 34 s (208 irreducible k-points) on 4 vCPUs (AMD EPYC).", "Together these used 23 vCPU-minutes."]}}